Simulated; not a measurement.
{"formula": "Cs2AgLuF6", "space_group": "Fm-3m", "property": "spin–orbit splittings at the band edges", "method": {"name": "r²SCAN with spin–orbit coupling", "program": "dft", "known_error": "In our tests on 11 semiconductors with no atom heavier than tellurium, r²SCAN's split-off energies were typically 5% under the measured ones (in Carrier and Wei, arXiv:cond-mat/0403409), while its gaps are usually too narrow, and its spin splittings have had only one test against measurement (Sakano et al., arXiv:1205.3005)."}, "notes": ["The bands, and so the gap, were made self-consistent with spin–orbit coupling, with no atom moved.", "The crystal has an inversion, which with time reversal keeps every level twofold, so no band's spins are split.", "r²SCAN puts lutetium's filled 4f level too high, so it may form the valence top here or mix into it, where a real crystal's doesn't.", "The remaining notes are on the crystal's structure and ground state.", "r²SCAN puts Cu's and Ag's filled d levels too high, so such a compound's gap is typically 1 to 2 eV too narrow, and can close."], "structure": {"cell": {"a": 9.154}, "sites": [["Cs", "8c", 0.25, 0.25, 0.25], ["Ag", "4a", 0, 0, 0], ["Lu", "4b", 0.5, 0.5, 0.5], ["F", "24e", 0.2676, 0, 0]], "relaxed_in": "r²SCAN", "starting_structure": "a guess, made by putting other elements into another crystal's structure, and relaxing or resizing it with learned potentials"}, "values": {"r²SCAN_gap_without_the_coupling_eV": 3.82, "r²SCAN_gap_with_the_coupling_eV": 3.75, "valence_top_at": "L", "conduction_bottom_at": "Γ", "valence_spin_splitting_meV": 0, "valence_spin_splitting_coefficient_α_eV_Å": 0, "conduction_spin_splitting_meV": 0, "conduction_spin_splitting_coefficient_α_eV_Å": 0}, "ground_state": {"method": "r²SCAN", "program": "dft", "energy_above_hull_meV_per_atom": 0, "magnetic_order": "none"}, "notes_on_the_results": {"notes": ["Without the coupling, neither edge is a threefold level that lies clear of the other bands, so no split-off energy is given."]}, "run_times": {"this_property": ["r²SCAN+SOC single point with band energies (10 atoms, 4×4×4 k-mesh, with a search for the band edges over many further k-points): 11 s on 16 vCPUs (Intel Xeon)."]}}